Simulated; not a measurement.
{"material": "amorphous Ge₂₂Sb₁₃S₄₄Se₂₁", "family": "selector and phase-change alloys", "design": {"base": "S", "second": "Ge", "second_percent": 22, "third": "Se", "third_percent": 21, "fourth": "Sb", "fourth_percent": 13}, "nominal_atomic_percent": {"Ge": 22.0, "S": 44.0, "Sb": 13.0, "Se": 21.0}, "method": "One cell of this glass, which learned potentials quenched from the melt and DFT then relaxed. One cell's values scatter about the glass's. The melts were cooled under a load, which was chosen to bring six trial glasses near their measured densities. So fast a quench leaves more disorder than a real glass has, and the composition may really crystallise or unmix. VASP then calculated the cells in r²SCAN+rVV10 at one k-point, without spin. A cell counts as relaxed if no force is over 0.15 eV/Å. A learned potential proposes how the ions follow a strain or a field, and directions in which it slides are pinned. That can leave one cell's modulus a fifth too high. The moduli are Voigt's averages, an upper bound. Neighbours are counted within 0.4 Å of the sum of their covalent radii but not across four-membered rings, and their means are over the atoms. The mean bond length averages each kind of bond's median. The formation energy is from the elements' crystals and molecules, whose runs had their own cutoff and k-meshes, with no correction. The electrons' responses are plain r²SCAN's. The spectrum is of independent electrons on a finer mesh, with the empty bands raised by HSE06's shift. Tauc's line is fitted where α is 100,000 to 400,000 per cm. The index is at 1550 nm, from that spectrum alone. The index leaves out the defects' absorption, below the Tauc gap or under 0.25 eV in r²SCAN. A nearly gapless cell's index can be a fifth from the others'.", "check_against_measurements": {"summary": "Against measurements on chalcogenide films and glasses, this method's mean error, and its root-mean-square error in a change, were: density 3% low and 4% (32 cases, and 1 with no value); Young's modulus 14% low and 20% (32 cases); index 7% high and 11% (18 cases); dielectric constant κ 4% high and 24% (8 cases, and 2 with no value); Tauc gap 22% low and 29% (27 cases). Over amorphous materials of all sorts, they were 1% high and 2% for 50 bond lengths, and 1% high and 13% for 53 coordination numbers. Between like materials the Tauc gap did no better than predicting no change. There were too few cases to judge dielectric constant κ. No formation energy or thermal conductivity was compared.", "properties": {"density": {"bar": "met", "least_change_taken_as_resolved": "10%"}, "Young's modulus": {"bar": "missed, with an error in a change of 20%, against a bar of 13% and 44% for predicting no change", "least_change_taken_as_resolved": "22%"}, "refractive index": {"bar": "missed, with an error in a change of 11%, against a bar of 3.5% and 22% for predicting no change", "least_change_taken_as_resolved": "13%"}, "mean bond length": {"bar": "missed, with an error in a change of 2.7% among films, against a bar of 2% and 22% for predicting no change", "least_change_taken_as_resolved": "4%"}, "mean coordination number": {"bar": "missed, with an error in a change of 13% (15% among films), against a bar of 10% and 69% for predicting no change", "least_change_taken_as_resolved": "17%"}}, "failed": {"Tauc gap, between like materials": "an error in a change of 29%, against a bar of 9% and 24% for predicting no change"}}, "atoms_in_the_cell": {"Ge": 22, "S": 44, "Sb": 14, "Se": 21}, "density_g_per_cm3": 3.48, "youngs_modulus_gpa": 11.677, "mean_coordination": 2.594, "mean_bond_length_angstrom": 2.363, "formation_energy_ev_per_atom": -0.247, "bulk_modulus_gpa": 10.056, "shear_modulus_gpa": 4.469, "failures": [], "structure_from_the_learned_potential": {"cubic_cell_side_angstrom": 14.5, "positions_angstrom": {"Ge": [[14.262, 14.194, 4.073], [12.265, 7.787, 13.113], [11.937, 9.991, 10.134], [8.138, 13.67, 2.064], [2.5, 6.388, 10.878], [8.1, 9.584, 4.042], [14.325, 12.004, 2.089], [4.786, 13.987, 0.403], [6.085, 5.812, 12.006], [12.812, 5.138, 0.778], [3.823, 5.226, 3.773], [14.471, 12.467, 10.042], [7.805, 12.933, 5.523], [13.592, 9.842, 0.267], [9.634, 7.45, 5.27], [4.908, 12.823, 9.706], [5.751, 4.531, 6.536], [11.36, 1.832, 12.589], [2.914, 2.524, 6.018], [12.389, 8.074, 7.347], [6.021, 10.262, 1.381], [13.685, 2.159, 5.697]], "S": [[10.144, 11.183, 10.778], [6.497, 0.201, 5.685], [7.047, 12.975, 10.347], [1.446, 12.939, 3.295], [12.624, 13.195, 2.904], [0.646, 14.008, 11.548], [4.024, 0.352, 9.49], [13.895, 10.578, 11.098], [6.899, 5.799, 7.955], [12.178, 10.213, 7.949], [9.087, 12.601, 7.288], [4.546, 9.304, 2.706], [7.445, 7.632, 4.862], [3.051, 12.764, 14.452], [3.385, 3.051, 3.918], [4.536, 2.948, 7.502], [10.1, 5.782, 3.936], [8.138, 9.782, 1.793], [14.104, 9.83, 2.429], [3.716, 11.855, 11.297], [6.417, 14.398, 13.418], [14.295, 11.924, 14.359], [11.465, 5.776, 13.591], [13.303, 8.196, 5.329], [14.497, 1.836, 3.61], [11.77, 3.111, 5.867], [1.426, 12.226, 8.39], [0.19, 4.054, 0.212], [10.234, 9.537, 4.614], [11.814, 3.749, 2.206], [14.435, 8.191, 13.531], [9.3, 13.097, 3.87], [7.757, 1.368, 2.2], [2.606, 8.598, 10.753], [7.071, 3.753, 4.929], [12.602, 13.458, 9.41], [4.42, 6.125, 5.709], [11.442, 9.537, 14.242], [12.572, 3.211, 11.351], [9.964, 2.695, 14.102], [6.647, 7.669, 10.871], [6.615, 3.868, 11.084], [7.254, 6.243, 13.877], [3.112, 5.856, 8.809]], "Sb": [[6.658, 2.084, 0.055], [12.467, 5.195, 4.147], [11.556, 13.053, 11.625], [0.806, 6.995, 6.299], [3.028, 14.012, 12.178], [7.613, 11.225, 8.73], [10.879, 1.031, 1.232], [0.327, 3.311, 12.402], [8.335, 1.888, 5.911], [7.739, 8.469, 12.953], [1.761, 0.168, 8.279], [8.335, 4.381, 9.354], [3.791, 8.25, 8.587], [3.829, 7.375, 1.228]], "Se": [[13.213, 6.923, 2.152], [6.492, 11.01, 5.029], [2.084, 9.171, 6.866], [5.122, 11.518, 7.787], [11.495, 7.773, 10.852], [0.865, 3.384, 6.92], [13.563, 14.339, 6.33], [12.807, 0.623, 14.023], [3.821, 5.483, 12.664], [2.052, 6.552, 2.955], [13.919, 6.727, 8.483], [5.617, 9.922, 13.6], [9.652, 13.272, 0.353], [5.858, 12.688, 2.183], [9.942, 0.519, 11.212], [10.233, 7.065, 7.512], [0.29, 5.674, 11.332], [7.794, 2.028, 8.458], [4.256, 1.681, 1.002], [2.869, 0.151, 5.929], [5.432, 5.497, 2.062]]}}, "structure_relaxed_by_dft": {"cubic_cell_side_angstrom": 14.487, "positions_angstrom": {"Ge": [[14.25, 14.217, 4.063], [12.263, 7.763, 13.077], [11.899, 9.986, 10.13], [8.132, 13.653, 2.066], [2.476, 6.381, 10.855], [8.11, 9.582, 4.021], [14.357, 12.022, 2.048], [4.785, 13.944, 0.393], [6.072, 5.808, 12.006], [12.79, 5.152, 0.796], [3.816, 5.228, 3.765], [14.436, 12.449, 10.033], [7.805, 12.921, 5.529], [13.61, 9.818, 0.254], [9.63, 7.443, 5.279], [4.896, 12.81, 9.707], [5.754, 4.527, 6.536], [11.355, 1.815, 12.617], [2.912, 2.533, 6.035], [12.375, 8.091, 7.332], [6.037, 10.273, 1.369], [13.672, 2.179, 5.732]], "S": [[10.105, 11.179, 10.796], [6.478, 0.193, 5.702], [7.036, 12.884, 10.369], [1.469, 12.997, 3.274], [12.636, 13.212, 2.864], [0.623, 14.006, 11.526], [3.994, 0.359, 9.524], [13.869, 10.554, 11.091], [6.924, 5.816, 7.927], [12.128, 10.234, 7.941], [9.085, 12.615, 7.305], [4.572, 9.299, 2.702], [7.444, 7.623, 4.827], [3.058, 12.696, 14.445], [3.357, 3.052, 3.923], [4.567, 2.918, 7.5], [10.113, 5.764, 3.966], [8.165, 9.794, 1.768], [14.16, 9.838, 2.416], [3.672, 11.841, 11.281], [6.416, 14.381, 13.39], [14.299, 11.903, 14.295], [11.458, 5.752, 13.561], [13.272, 8.216, 5.297], [14.465, 1.884, 3.63], [11.756, 3.144, 5.891], [1.424, 12.203, 8.394], [0.182, 4.051, 0.227], [10.244, 9.53, 4.61], [11.781, 3.748, 2.21], [14.44, 8.145, 13.506], [9.305, 13.073, 3.874], [7.747, 1.363, 2.214], [2.618, 8.587, 10.721], [7.062, 3.759, 4.916], [12.57, 13.451, 9.395], [4.417, 6.123, 5.712], [11.45, 9.524, 14.201], [12.567, 3.171, 11.345], [9.944, 2.687, 14.118], [6.676, 7.653, 10.868], [6.558, 3.872, 11.04], [7.226, 6.231, 13.89], [3.087, 5.844, 8.783]], "Sb": [[6.635, 2.08, 0.058], [12.482, 5.187, 4.161], [11.546, 13.04, 11.626], [0.799, 7.003, 6.237], [3.0, 13.993, 12.183], [7.598, 11.183, 8.679], [10.858, 1.014, 1.276], [0.326, 3.309, 12.411], [8.319, 1.877, 5.885], [7.748, 8.452, 12.963], [1.735, 0.155, 8.282], [8.326, 4.389, 9.358], [3.807, 8.227, 8.541], [3.84, 7.394, 1.202]], "Se": [[13.175, 6.949, 2.165], [6.504, 10.987, 5.056], [2.139, 9.148, 6.781], [5.098, 11.521, 7.771], [11.481, 7.749, 10.818], [0.873, 3.395, 6.961], [13.543, 14.332, 6.328], [12.796, 0.606, 14.054], [3.791, 5.457, 12.636], [2.059, 6.573, 2.939], [13.928, 6.762, 8.454], [5.614, 9.911, 13.582], [9.645, 13.241, 0.362], [5.858, 12.674, 2.205], [9.923, 0.509, 11.236], [10.223, 7.07, 7.53], [0.276, 5.651, 11.309], [7.798, 2.038, 8.434], [4.229, 1.643, 1.001], [2.858, 0.158, 5.944], [5.422, 5.48, 2.051]]}}, "run_times": ["melt and quench on a learned NEP in LAMMPS, and an anneal on PET-MAD-S 1.6, 6 runs (95 to 101 atoms): 653 to 803 s each on 4 vCPUs (Intel Xeon).", "r²SCAN+rVV10 relaxation in VASP, 6 runs (95 to 101 atoms): 353 to 3,164 s each on 16 vCPUs (AMD EPYC, Intel Xeon).", "r²SCAN response to a field in VASP, 4 runs (95 to 101 atoms): 1,294 to 2,706 s each on 16 vCPUs (AMD EPYC, Intel Xeon).", "r²SCAN+rVV10 force constants in VASP, 3 runs (95 to 101 atoms): 569 to 963 s each on 16 vCPUs (AMD EPYC, Intel Xeon).", "r²SCAN+rVV10 elastic constants in VASP, 5 runs (95 to 101 atoms): 773 to 1,552 s each on 16 vCPUs (AMD EPYC, Intel Xeon).", "HSE06 levels in VASP, 4 runs (95 to 101 atoms): 130 to 666 s each on 16 vCPUs (AMD EPYC, Intel Xeon).", "r²SCAN optical spectrum in VASP, 4 runs (95 to 101 atoms): 372 to 780 s each on 16 vCPUs (AMD EPYC).", "r²SCAN+rVV10 force constants in VASP, with no result: 453 s on 16 vCPUs (Intel Xeon).", "r²SCAN+rVV10 elastic constants in VASP, with no result: 297 s on 16 vCPUs (Intel Xeon)."]}